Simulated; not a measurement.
{"formula": "SrCo2In5", "space_group": "Immm", "property": "plasma frequency and Fermi velocity", "method": {"name": "r²SCAN", "program": "The DFT code and BoltzTraP2 26.3.1", "known_error": "In our tests on 28 metals, its plasma frequencies missed the measured ones by 13% in the median and were mostly too high, most of all in the magnets Fe and FeSn, at 1.7 and 2.6 times the measured."}, "notes": ["BoltzTraP2 interpolated the bands from 1202 irreducible k-points. The sums over the Fermi surface are at 300 K, without spin–orbit coupling, averaged over magnetic domains. The plasma frequency is Drude's, unscreened. All electrons are taken to have one mean free path λ, which isn't calculated. Correlations that make electrons heavier are left out.", "These are the figures of the magnetic order that is given, and can change much with that order.", "The remaining notes are on the crystal's structure and ground state.", "r²SCAN puts the magnetic metals Cr, Fe and Co too low in energy beside many of their compounds, so one that has been made can seem unstable, most of all where that element is among its competing phases.", "r²SCAN can give a metal moments that are too large, or that the real one lacks, and can choose the wrong order."], "caution": "The crystal's structure or ground state is in some doubt; see the notes after the results.", "values": {"plasma_frequency_eV": 2.59, "rms_fermi_velocity_1e5_m_per_s": 4.53, "resistivity_times_mean_free_path_1e-16_ohm_m2": 36.7, "lowest_plasma_frequency_eV": 1.73, "highest_plasma_frequency_eV": 3.53, "resistivity_times_mean_free_path_along_best_axis_1e-16_ohm_m2": 21.9, "resistivity_times_mean_free_path_along_worst_axis_1e-16_ohm_m2": 69.5}, "structure": {"cell": {"a": 4.314, "b": 7.802, "c": 10.802}, "sites": [["Sr", "2a", 0, 0, 0], ["Co", "4j", 0.5, 0, 0.263], ["In", "2d", 0.5, 0, 0.5], ["In", "8l", 0, 0.1969, 0.3435]], "relaxed_in": "r²SCAN", "starting_structure": "a guess, made by putting other elements into a known structure and scaling its cell"}, "ground_state": {"method": "r²SCAN", "program": "dft", "energy_above_hull_meV_per_atom": 134, "magnetic_order": "antiferromagnetic"}, "notes_on_the_results": {"notes": ["The plasma frequency is 3.53 eV along a, 2.16 along c and 1.73 along b, with a root mean square of 2.59. On their own k-mesh, these sums have 0.28 states per eV and atom at the Fermi level.", "The resistivity times λ is 21.9 × 10⁻¹⁶ Ω m² along a, 46.3 along c and 69.5 along b, with a harmonic mean of 36.7.", "The remaining notes are on the crystal's structure and ground state.", "In its magnetic order, a distortion strains the crystal by up to 0.3% and shifts atoms by up to 0.01 Å, which is averaged out in the structure that is given."]}, "run_times": {"this_property": ["r²SCAN single point with band energies, 8 runs (16 atoms, 288 k-points, spin-polarised): from 63 s (bands at 62 k-points) to 2.4 min (bands at 320 k-points) on 16 vCPUs (AMD EPYC), summing to 15 min.", "BoltzTraP2, band interpolation and Boltzmann transport, 4 runs (16 atoms, 16 bands): from 4 s (62 irreducible k-points) to 11 s (1,202 irreducible k-points) on 4 vCPUs (AMD EPYC), summing to 26 s.", "Together these used 4.0 vCPU-hours."]}}